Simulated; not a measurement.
{"defect": "a dangling bond on Si, backed by three Si", "passivant": "F", "place": "0.7 Å into the Si from interface 2, the lower (001) face of Si under HfO₂", "stack": "HfO₂ on Si(001)", "series": ["one dangling bond's passivants (at H124, a dangling bond on Si, backed by three Si) in a stack of HfO₂ on Si(001), by the passivant", "F on the dangling bonds in a stack of HfO₂ on Si(001)"], "model": "The clean cell has 237 atoms and is 10.9 × 10.9 Å in the plane. It repeats 17 Å of Si and 14 Å of amorphous HfO₂, with no vacuum. The cell is a periodic stack of 17 Å of Si(001), at its own r²SCAN lattice in the plane, and 14 Å of amorphous HfO₂, of about 10.0 g/cm³. The channel's two faces have 24 Si–O and 4 Si–H bonds, and 2 Si–Si between their own atoms. The film has just enough oxygen to close every shell. The learned potentials NEP89 and PET-MAD melted the film and cooled it over about 160 ps, with restraints that kept the faces' chosen bonds, the layers and a small dipole, and kept it from crystallising. It was chosen from several such quenches for a clean gap and a weak field in the channel, in r²SCAN. r²SCAN made and undid 24 defects in it, to let it settle, and relaxed its atoms and its period. A real interface has many local structures, and this is only one model.", "method": "Plane-wave PAW DFT in our DFT code, with waves that fade out about a cutoff of 510 eV and end at 561, the one k-point (¼, ¼, ¼) and 0.01 eV of Gaussian smearing. The meta-GGA r²SCAN and the screened hybrid HSE06 each relaxed all the atoms, at a fixed lattice. The learned potential PET-MAD, which knows no charge, relaxed 9 starts of the bare defect and 42 with the passivant, and proposed their forms. Rough neutral single points, and then the relaxed states' orbitals, suggested which charges could be stable with the Fermi level between about -1.6 and 2.7 eV on HSE06's scale below. No charge past ±4 was tried, nor past ±2 in a cell that differs from the clean one only by an O atom or an added H. r²SCAN relaxed the likeliest forms, and any that were built by rule, with the charge +1, 0 or −1 when bare and 0 with the passivant. In each charge that the passivated one held, it also relaxed any new form among the lowest two that another learned potential found from those forms and 32 or more distortions. For the passivated defect that search had two rounds, whose starts and forms are counted together, repeats included. The second had more and other distortions, and handed up to twice as many forms to r²SCAN. HSE06 relaxed the lowest of them, and further starts. Each charge's lowest state was then solved again with a free spin and a search for lower electronic states. A charge counts only if it stays at the defect, and its periodic images are removed by this study's own solution of Komsa and Pasquarello's model for layered dielectrics. The single points are only of the charges that HSE06 holds. So small a cell can't show a shallow level. A layer's band edges are calculated apart, in the same functional on a k-mesh, and lined up by the potential at its inner atoms. They are the bulk material's, and lack a thin layer's confinement, though a monolayer's are those of the lone sheet. A crystal's have r²SCAN's shift from spin–orbit coupling, which nothing else has, and a glass's lie in the tails of its bands. No energy has vibrations or temperature.", "known_errors": "Against 10 measured activation energies of H₂'s reaction with dangling bonds and of the H's loss, with zero-point terms, HSE06 was 0.35 eV off on average (16% of their size). That missed our marks, but beat predicting no change between like cases. The others' mean misses were: HISS 0.36 eV (17%), r²SCAN 0.39 eV (18%). At the Si and Ge of a channel, its barriers counted from H₂ in the gas were on average 0.33 eV too low (21%), and its energies to free an H atom 0.48 eV too high (18%). Some of the measured barriers count from H₂ dissolved in the oxide, which could move that first error by 0.1 eV (6%) either way. Those are all in Si, SiGe, SiC or SiO₂, and no other material's, passivant's or step's energy was checked. r²SCAN's anharmonic X–H stretches were on average 2.6% from 12 measured ones, some of them on free surfaces. That failed our check, as it did no better between like cases than predicting no change. Against 10 measured levels of dangling bonds at Si and SiC under SiO₂, HSE06 was 0.58 eV off on average (28% of the gap). That failed our check, as it did no better between like cases than predicting no change. On Si its +1/0 levels were on average 0.31 eV too low (28%), and its 0/−1 levels 0.13 eV too high (12%). On SiC those of a C adatom over a second-layer C, which may not be the measured centre, were 2.01 eV too high (62%). Against 46 measured levels of main-group defects in bulk crystals, placed in the middle of such stacks' channels, HSE06 gave a value for 43, and was 0.13 eV off on average (7% of the gap). That missed our marks, but beat predicting no change between like cases. Against 24 measured levels of transition metals placed likewise, HSE06 was 0.18 eV off on average (13% of the gap). That passed our check. Against 9 measured levels in insulators, which are less surely assigned, HSE06 gave a value for 7, and was 0.54 eV off on average (8% of the insulator's calculated gap), mostly too low. That missed our marks, but beat predicting no change between like cases. Against 36 measured valence offsets at insulators, HSE06 was 0.73 eV off on average (36% of their size), mostly too low. That missed our marks, but beat predicting no change between like cases. HSE06's isotropic hyperfine couplings were a median of 22% from 9 measured ones. That missed our marks, but beat predicting no change between like cases. This stack's HSE06 barrier for holes from Si into amorphous HfO₂, as a mean over its interfaces, is 0.20 eV (8%) under the median of 6 laboratories' measurements, which span 0.6 eV. This stack's HSE06 barrier for electrons from the valence edge of Si into amorphous HfO₂, as a mean over its interfaces, is 0.07 eV (2%) under one laboratory's measurement. A 4×4 k-mesh moved r²SCAN's formation energies of seven defects by up to 0.03 eV (about 1%) in a stack on Si that is 12 Å wide, and a Si vacancy's by 0.18 eV (about 5%) in one of 11 Å. The search for forms had one round unless the method says two, and it can miss a lower one, above all in a glass. After one round, a harder search put some charge over 0.1 eV lower in r²SCAN in 18 of 70 random defects, by 0.55 eV on average (19% of those formation energies) and up to 1.3. After two, a third round did so in 8 of 50 others, by 0.47 eV on average (23% of those formation energies) and up to 1.0. A state with fewer than two unpaired electrons had our DFT code's light search for lower electronic states, and its standard one lowered none of 180 such states. In 139 defects, VASP's r²SCAN levels on the same structures differed by 0.02 eV on average (0.8% of the first layer's HSE06 gap). In 73 cases drawn at random, a wider search from another seed found a passivated form over 0.1 eV lower in r²SCAN for 21, by up to 3.44 eV (74% of its binding energy). In 69 cases, VASP's r²SCAN binding energy on the same structures differed by 0.03 eV on average (0.5%).", "notes": ["The stack was built round an H atom at this site, so a larger passivant may have less room than one that was there as the insulator grew.", "In each charge the search preferred forms in which the passivant stays as a cap on that atom. One with other bonds can be lower.", "In HSE06 the passivant isn't only a cap, as it also bonds to other atoms: in charge 0, Hf169. Such a charge's energies aren't those of one bond.", "The lone interstitial: In HSE06's charge +1 it brings the new bonds Si43–F238 and Si52–F238. In HSE06's charge −1 it brings the new bond Si43–F238.", "Bare: At a level outside the gap of Si, one of the two charges would in time give its carrier to those bands. It stays at the defect here, since this thin cell's gap is wider or its own atoms hold it.", "With the passivant: No other charge was run, as no form had an orbital at the defect that could take one in that range. This cell can't show a shallow level.", "With the passivant: The defect may have further levels in its own layer's wider gap, since a charge whose orbital lies in the bands of Si can't be kept on it here."], "conventions": "Edges, levels and orbitals count from each functional's own valence edge of Si, where that layer comes nearest to the bare defect, though a lone interstitial inside that layer counts from the edge at its own place. A built-in field makes that edge vary with depth, which moves any energy that changes the charge. A binding energy is what it takes to remove the passivant, and a reaction energy is negative where passivation gives energy off. An energy at an edge or at mid-gap has the Fermi level there in Si, and each defect in its lowest held charge. Atoms keep their numbers in the clean stack, added ones follow those, and z runs across the layers. Each near atom is at its periodic image nearest the defect, so a bond may cross the cell's edge. An IAO charge is an atom's charge in our DFT code's intrinsic atomic orbitals.", "band_edges_eV": {"HSE06": {"Si": {"valence": 0.0, "conduction": 1.13}, "amorphous HfO₂": {"valence": -2.86, "conduction": 2.69}}, "HISS": {"Si": {"valence": 0.0, "conduction": 1.41}, "amorphous HfO₂": {"valence": -3.22, "conduction": 3.13}}, "TASK": {"Si": {"valence": 0.0, "conduction": 1.0}, "amorphous HfO₂": {"valence": -2.6, "conduction": 2.71}}, "r²SCAN": {"Si": {"valence": 0.0, "conduction": 0.76}, "amorphous HfO₂": {"valence": -2.33, "conduction": 2.11}}, "G₀W₀ from HSE06, in the bulk crystal, on HSE06's scale, with no like correction to the defect's levels": {"known_error": "G₀W₀'s edges aren't shown to be better than the hybrids'. It has no vertex terms or vibrations, its gap of Si is 1.41 eV, or 26% over the 1.12 measured at room temperature, and a start from r²SCAN made seven crystals' gaps 6 to 15% narrower.", "Si": {"valence": -0.55, "conduction": 0.86}}}, "binding_energy_eV": {"against a free F atom": {"with both in charge 0": {"HSE06": 6.03, "HISS": 6.21, "r²SCAN": 6.16}, "at the valence edge": {"HSE06": 6.03, "HISS": 6.17, "r²SCAN": 6.02}, "at mid-gap": {"HSE06": 5.51, "HISS": 5.81, "r²SCAN": 5.64}, "at the conduction edge": {"HSE06": 4.95, "HISS": 5.1, "r²SCAN": 5.26}}, "against interstitial F, as found at one place 7.9 Å into the Si": {"at the valence edge, where HSE06 gives that the charge +1": {"HSE06": 2.8, "r²SCAN": 2.82}, "at mid-gap, where HSE06 gives that the charge +1": {"HSE06": 2.85, "r²SCAN": 2.82}, "at the conduction edge, where HSE06 gives that the charge −1": {"HSE06": 2.35, "r²SCAN": 2.55}}}, "reaction_energy_at_mid-gap_eV": {"exchanging atoms with F₂ molecules": {"HSE06": -4.74, "HISS": -5.16, "r²SCAN": -4.78}, "from HF, giving off 1/2 H₂": {"HSE06": -1.83, "HISS": -2.12, "r²SCAN": -1.96}}, "effect on the gap of Si": {"bare, it has a deep level in the gap; with the passivant, it is neutral across the gap": ["HSE06", "HISS"], "bare, it has the charge −1 across the gap, as a fixed charge or an ionised acceptor; with the passivant, it is neutral across the gap": ["r²SCAN"]}, "lowest_held_charges_as_the_Fermi_level_rises_through_that_gap": {"bare": {"HSE06": ["0", "−1"], "HISS": ["+1", "0", "−1"], "TASK": ["−1"], "r²SCAN": ["−1"]}, "passivated": {"HSE06": ["0"], "HISS": ["0"], "r²SCAN": ["0"]}}, "charge_transition_levels_eV": {"bare": {"+1/0": {"HSE06": -0.11, "HISS": 0.03, "TASK": -0.63, "r²SCAN": -0.42}, "0/−1": {"HSE06": 0.05, "HISS": 0.3, "TASK": -0.27, "r²SCAN": -0.15}}, "passivated": "No deep level was found."}, "agreement_of_the_functionals": {"spread_of_the_binding_energy_at_mid-gap": "0.30 eV, or 5% of HSE06's binding energy", "all_give_the_reaction_with_the_elements_one_sign": true, "all_give_one_effect_on_the_gap": false}, "bare_at_mid-gap_in_HSE06": [{"charge": "−1", "net_spin_moment_mu_B": 0, "atoms": [{"atom": "Si6", "bonds_angstrom": {"Si13": 2.354, "Si7": 2.422, "Si14": 2.428, "Hf169": 3.15}, "bond_angles_degrees": [94.8, 96.6, 100.1, 100.3, 104.0, 154.0], "iao_charge": -0.39, "iao_charge_in_the_clean_stack": 0.05}], "new_bonds_angstrom": {"Si6–Hf169": 3.15}, "largest_move_of_a_host_atom_angstrom": {"within 5 Å": 0.42, "beyond": 0.15}, "localised_orbitals": [{"eV": -0.51, "spin": "both", "filling": 1.0, "share_on_the_near_atoms": 0.55, "largest_shares": {"Si6": 0.22, "Si7": 0.06, "Si13": 0.05, "Si21": 0.04}}], "included_correction_for_periodic_images_eV": 0.03}], "passivated_in_HSE06": [{"charge": "0", "net_spin_moment_mu_B": 0, "atoms": [{"atom": "F238", "bonds_angstrom": {"Si6": 1.717, "Hf169": 2.29}, "bond_angles_degrees": [141.4], "iao_charge": -0.5}, {"atom": "Si6", "bonds_angstrom": {"F238": 1.717, "Si13": 2.314, "Si14": 2.347, "Si7": 2.401}, "bond_angles_degrees": [99.8, 102.6, 106.7, 112.6, 113.1, 121.4], "iao_charge": 0.48, "iao_charge_in_the_clean_stack": 0.05}], "new_bonds_angstrom": {"Si6–F238": 1.72, "Hf169–F238": 2.29}, "largest_move_of_a_host_atom_angstrom": {"within 5 Å": 0.13, "beyond": 0.05}, "included_correction_for_periodic_images_eV": 0.0, "near_atoms_angstrom": {"Si6": [-0.01, 0.24, 0.82], "F238": [0.01, -0.24, -0.82], "Si13": [-0.88, -1.63, 1.88], "Si7": [-1.58, 2.05, 0.71], "Si14": [1.91, 1.08, 1.88], "O125": [-1.59, 2.38, -0.87], "Hf169": [-1.3, -1.24, -2.41], "O123": [-2.52, -2.4, -1.02], "O137": [0.84, 1.91, -2.97], "Si5": [-2.02, -3.1, 0.39], "O158": [-2.26, 0.53, -2.94], "O225": [0.11, -0.73, -3.73], "O152": [-0.03, -2.86, -2.53], "Hf147": [-1.13, 2.46, -2.8], "Si21": [-2.2, -0.27, 3.27], "Si10": [-3.44, 1.17, 1.9], "Si24": [0.64, 2.53, 3.24], "Si15": [-0.71, 3.87, 1.85], "Si29": [-0.77, 1.12, 4.53]}}], "run_times": ["r²SCAN relaxation in our DFT code, 34 runs (236 to 238 atoms): 109 to 1,462 s each on 16 vCPUs (AMD EPYC, AMD EPYC 9755, AMD EPYC 9R45, Intel Xeon, Intel Xeon 6975P-C, Intel Xeon Platinum 8259CL, Intel Xeon Platinum 8488C).", "search of the defect's forms with the learned potential PET-MAD, 5 runs (236 to 238 atoms): 212 to 407 s each on 16 vCPUs (AMD EPYC, Intel Xeon).", "r²SCAN single point with a search for lower states in our DFT code, 7 runs (236 to 238 atoms): 208 to 1,104 s each on 16 vCPUs (AMD EPYC, AMD EPYC 9755, Intel Xeon Platinum 8259CL).", "r²SCAN rough single points on the proposed forms in our DFT code, 6 runs (236 to 238 atoms): 82 to 331 s each on 16 vCPUs (AMD EPYC, Intel Xeon, Intel Xeon 6975P-C).", "HSE06 relaxation in our DFT code, 2 runs (237 atoms): 712 to 1,011 s each on 16 vCPUs (AMD EPYC, Intel Xeon 6975P-C).", "HSE06 single point with a search for lower states in our DFT code, 5 runs (236 to 237 atoms): 941 to 3,779 s each on 32 vCPUs (AMD EPYC, AMD EPYC 9755).", "HSE06 relaxation in our DFT code, 2 runs (236 atoms): 27 to 39 s each on one H200.", "HSE06 relaxation in our DFT code, 5 runs (236 to 238 atoms): 21 to 85 s each on one H100.", "HISS single point with a search for lower states in our DFT code, 2 runs (236 atoms): 73 to 99 s each on one H200.", "HISS single point with a search for lower states in our DFT code, 2 runs (237 atoms): 1,365 to 4,118 s each on 32 vCPUs (AMD EPYC, Intel Xeon).", "HISS single point with a search for lower states in our DFT code (236 atoms): 79 s on one H100.", "TASK single point with a search for lower states in our DFT code, 4 runs (236 to 237 atoms): 240 to 563 s each on 16 vCPUs (AMD EPYC).", "relaxations with a learned potential, and not DFT, 6 runs (237 to 238 atoms): 6 to 12 s each on one shared H100.", "HSE06 single point with a search for lower states in our DFT code, 3 runs (238 atoms): 59 to 63 s each on one H100."]}